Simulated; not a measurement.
{"series": "K in the voids of amorphous equal alloys of Ta", "what_changes": "the other metal", "about": "These values are gathered from the members' own records, and the series may have further members that aren't given here. A pair of members is compared in the methods that have both. The methods disagree on it if two put it in opposite orders, each by more than any stated margin, and it's otherwise too close to tell if one is within that margin. Signs are counted likewise. A percentage is null where the mean size is within the margin. Agreement between methods doesn't show that they're right.", "quantities": [{"quantity": "the mean solution energy of an extra atom that was put into a void, against its element, in eV", "methods_and_checks": ["Plane-wave PAW DFT, on paths that a learned potential proposed, in cells of 100 to 120 atoms that learned potentials quenched. The other methods are single points on them, and PBEsol's and RPBE's are scaled to their own volumes. This missed its check. In 16 scored cases in glasses of metals alone, the main method's mean barrier was on average 48% from the measured activation energy of diffusion (Hahn et al., 1987; Dörner and Mehrer, 1991; Sharma et al., 1994; Faupel et al., 2003; Rigoni et al., 2024), and too low in all, where our mark was 20%. So these single hops' barriers and rates shouldn't be taken for those of long-range diffusion. Changes between guests in one glass were off by a mean of 0.18 eV, or 65% of their measured size, and 8 of the 8 over 0.3 eV had the right sign. Ag's mean barrier in CuZr was 32% over a doubtful measurement that we had set aside beforehand. No solution energy was checked. Sites differ, so in nitrides and carbides a case's mean solution energy has a standard error of about 0.24 eV (34% of its typical size), and its mean barrier one of 0.23 eV (18%). In other hosts those are 0.16 eV (26%) and 0.18 eV (16%)."], "members": [{"member": "amorphous Co₅₀Ta₅₀"}, {"member": "amorphous Ni₅₀Ta₅₀", "note": "In 4 of 6 places it took a host atom's site.", "r²SCAN": 6.1, "PBEsol": 5.88, "RPBE": 6.03}, {"member": "amorphous Cu₅₀Ta₅₀", "note": "In 4 of 6 places it took a host atom's site.", "r²SCAN": 4.28, "PBEsol": 4.24, "RPBE": 4.29}, {"member": "amorphous Ru₅₀Ta₅₀", "note": "In 3 of 6 places it took a host atom's site.", "r²SCAN": 5.43, "PBEsol": 5.34, "RPBE": 5.54}]}, {"quantity": "the mean barrier of the lowest single hop that was found from where it came to rest, in eV", "methods_and_checks": ["Plane-wave PAW DFT, on paths that a learned potential proposed, in cells of 100 to 120 atoms that learned potentials quenched. The other methods are single points on them, and PBEsol's and RPBE's are scaled to their own volumes. This missed its check. In 16 scored cases in glasses of metals alone, the main method's mean barrier was on average 48% from the measured activation energy of diffusion (Hahn et al., 1987; Dörner and Mehrer, 1991; Sharma et al., 1994; Faupel et al., 2003; Rigoni et al., 2024), and too low in all, where our mark was 20%. So these single hops' barriers and rates shouldn't be taken for those of long-range diffusion. Changes between guests in one glass were off by a mean of 0.18 eV, or 65% of their measured size, and 8 of the 8 over 0.3 eV had the right sign. Ag's mean barrier in CuZr was 32% over a doubtful measurement that we had set aside beforehand. No solution energy was checked. Sites differ, so in nitrides and carbides a case's mean solution energy has a standard error of about 0.24 eV (34% of its typical size), and its mean barrier one of 0.23 eV (18%). In other hosts those are 0.16 eV (26%) and 0.18 eV (16%)."], "members": [{"member": "amorphous Co₅₀Ta₅₀"}, {"member": "amorphous Ni₅₀Ta₅₀", "note": "In 4 of 6 places it took a host atom's site.", "r²SCAN": 1.32, "PBEsol": 1.4, "RPBE": 1.3}, {"member": "amorphous Cu₅₀Ta₅₀", "note": "In 4 of 6 places it took a host atom's site.", "r²SCAN": 1.44, "PBEsol": 1.42, "RPBE": 1.32}, {"member": "amorphous Ru₅₀Ta₅₀", "note": "In 3 of 6 places it took a host atom's site.", "r²SCAN": 1.28, "PBEsol": 1.26, "RPBE": 1.27}]}, {"quantity": "the mean energy at that hop's top, against the guest's element, in eV", "methods_and_checks": ["Plane-wave PAW DFT, on paths that a learned potential proposed, in cells of 100 to 120 atoms that learned potentials quenched. The other methods are single points on them, and PBEsol's and RPBE's are scaled to their own volumes. This missed its check. In 16 scored cases in glasses of metals alone, the main method's mean barrier was on average 48% from the measured activation energy of diffusion (Hahn et al., 1987; Dörner and Mehrer, 1991; Sharma et al., 1994; Faupel et al., 2003; Rigoni et al., 2024), and too low in all, where our mark was 20%. So these single hops' barriers and rates shouldn't be taken for those of long-range diffusion. Changes between guests in one glass were off by a mean of 0.18 eV, or 65% of their measured size, and 8 of the 8 over 0.3 eV had the right sign. Ag's mean barrier in CuZr was 32% over a doubtful measurement that we had set aside beforehand. No solution energy was checked. Sites differ, so in nitrides and carbides a case's mean solution energy has a standard error of about 0.24 eV (34% of its typical size), and its mean barrier one of 0.23 eV (18%). In other hosts those are 0.16 eV (26%) and 0.18 eV (16%)."], "members": [{"member": "amorphous Co₅₀Ta₅₀"}, {"member": "amorphous Ni₅₀Ta₅₀", "note": "In 4 of 6 places it took a host atom's site.", "r²SCAN": 7.42, "PBEsol": 7.28, "RPBE": 7.32}, {"member": "amorphous Cu₅₀Ta₅₀", "note": "In 4 of 6 places it took a host atom's site.", "r²SCAN": 5.72, "PBEsol": 5.67, "RPBE": 5.62}, {"member": "amorphous Ru₅₀Ta₅₀", "note": "In 3 of 6 places it took a host atom's site.", "r²SCAN": 6.72, "PBEsol": 6.61, "RPBE": 6.82}]}]}